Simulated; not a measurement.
{"formula": "LuAuSi", "space_group": "P-6m2", "property": "Seebeck coefficient against doping and temperature", "of": {"carriers": "holes"}, "method": {"name": "Boltzmann equation at a constant relaxation time, on r²SCAN's bands with spin–orbit coupling", "program": "The DFT code and BoltzTraP2 26.3.1", "known_error": "In our tests on six undoped semimetals at 300 K, it had the wrong sign in four, and missed the measured coefficients by 9 to 177 μV/K. In later tests with the DFT code on ScAs and WSi₂, whose bands overlap by over 1 eV, it had the right signs, and missed their small coefficients by up to 7 μV/K. Our only test on a doped crystal whose bands overlap by over 0.1 eV in r²SCAN was Cu₃SbSe₄, which is really a semiconductor, and there it missed measured coefficients by up to 340 μV/K."}, "notes": ["Each mass is that of one parabolic band with as many holes and the same conductivity or Seebeck coefficient. Those are of the holes alone, and count the undoped crystal's own among them. The Seebeck mass is null where no such band was found.", "The values without an axis are for grains of all orientations side by side.", "While one sign of carrier conducts, the coefficient depends on how the relaxation time changes with energy, and not on its length. The second set of values has scattering in proportion to the density of states, which in doped crystals missed measurements by more, nearly always falling short, and sometimes had the wrong sign. Among undoped semimetals it had the measured sign in CoSi, NbP, NbAs, TaAs and ScAs, but on r²SCAN's bands not in Fe₂VAl.", "Doping only moves the Fermi level in the static crystal's bands, which is crude at 10²¹ per cm³. Phonon drag and polarons are left out, and whether the crystal can be so doped or so heated isn't calculated."], "caution": "Some of these results are doubtful; see the notes after them.", "values": {"net_doping_per_cm3": [1e+18, 1e+19, 1e+20, 1e+21], "seebeck_coefficient_microvolt_per_K": {"300 K": [-11, -11, -9, 0], "600 K": [-18, -18, -15, 6], "900 K": [-22, -22, -19, 12]}, "seebeck_coefficient_with_scattering_by_density_of_states_microvolt_per_K": {"300 K": [54, 54, 54, -24], "600 K": [67, 66, 62, -20], "900 K": [59, 58, 54, -9]}, "seebeck_coefficient_by_axis_microvolt_per_K": {"a": {"300 K": [0, 0, 1, -1], "600 K": [0, 0, 1, 4], "900 K": [0, 0, 1, 12]}, "c": {"300 K": [-47, -47, -44, 10], "600 K": [-78, -78, -75, 16], "900 K": [-94, -94, -90, 11]}}, "conductivity_over_relaxation_time_1e18_per_ohm_m_s": {"300 K": [85, 84, 83, 80], "600 K": [86, 86, 85, 81], "900 K": [88, 88, 87, 85]}, "conductivity_over_relaxation_time_by_axis_1e18_per_ohm_m_s": {"a": {"300 K": [98, 98, 98, 100], "600 K": [100, 100, 100, 100], "900 K": [100, 100, 100, 110]}, "c": {"300 K": [58, 57, 53, 32], "600 K": [59, 59, 55, 35], "900 K": [61, 61, 57, 40]}}, "undoped_seebeck_coefficient_microvolt_per_K": {"300 K": -11, "600 K": -18, "900 K": -22}, "undoped_seebeck_coefficient_with_scattering_by_density_of_states_microvolt_per_K": {"300 K": 54, "600 K": 67, "900 K": 59}, "undoped_seebeck_coefficient_by_axis_microvolt_per_K": {"a": {"300 K": 0, "600 K": 0, "900 K": 0}, "c": {"300 K": -47, "600 K": -78, "900 K": -94}}, "undoped_conductivity_over_relaxation_time_1e18_per_ohm_m_s": {"300 K": 85, "600 K": 86, "900 K": 88}, "undoped_conductivity_over_relaxation_time_by_axis_1e18_per_ohm_m_s": {"a": {"300 K": 98, "600 K": 100, "900 K": 100}, "c": {"300 K": 58, "600 K": 59, "900 K": 61}}, "undoped_carriers_of_each_sign_per_cm3": {"300 K": 5e+20, "600 K": 5.4e+20, "900 K": 6.1e+20}, "fermi_level_below_the_valence_band_top_eV": {"300 K": [0.96, 0.96, 0.97, 1.24], "600 K": [0.98, 0.99, 1.0, 1.23], "900 K": [1.02, 1.02, 1.03, 1.22]}, "conductivity_mass_in_electron_masses": {"300 K": [0.23, 0.23, 0.23, 0.36], "600 K": [0.24, 0.24, 0.24, 0.36], "900 K": [0.26, 0.26, 0.26, 0.37]}, "seebeck_mass_in_electron_masses": {"300 K": [0.24, 0.24, 0.23, null], "600 K": [0.22, 0.22, 0.22, 0.18], "900 K": [0.22, 0.22, 0.22, 0.29]}, "highest_power_factor_over_relaxation_time_1e10_W_per_m_K2_s": {"300 K": 0.0014, "600 K": 0.25, "900 K": 1.2}, "doping_at_that_power_factor_per_cm3": {"300 K": 7e+20, "600 K": 1e+21, "900 K": 1e+21}, "seebeck_coefficient_at_that_power_factor_microvolt_per_K": {"300 K": 0, "600 K": 6, "900 K": 12}, "overlap_of_these_bands_eV": 1.25}, "structure": {"cell": {"a": 4.282, "c": 7.175}, "sites": [["Lu", "1a", 0, 0, 0], ["Lu", "1b", 0, 0, 0.5], ["Au", "2h", "1/3", "2/3", 0.2181], ["Si", "2i", "2/3", "1/3", 0.2882]], "relaxed_in": "r²SCAN", "starting_structure": "a measured one from the Crystallography Open Database"}, "ground_state": {"method": "r²SCAN", "program": "dft", "energy_above_hull_meV_per_atom": 0, "magnetic_order": "none"}, "notes_on_the_results": {"notes": ["The undoped crystal's own electrons and holes change the coefficient by 10 μV/K or more up to 10²⁰ per cm³ at 300 K, up to 10²⁰ at 600 K and up to 10²¹ at 900 K, and the second set's often at heavier doping and lower temperature too. Those values, of which some even have their sign reversed, hang on the overlap, and on giving electrons and holes the same relaxation time. r²SCAN can close a real gap. HSE06 gives these bands no gap.", "The bands have an overlap of 1.25 eV, against an overlap of 1.25 eV without spin–orbit coupling. A narrow gap or an overlap can change much with the method, and these results with it.", "Within 0.3 eV of their top, the valence bands have maxima at a point near k = (0.01, 0.01, 0) (one valley) and at Γ (one valley, 0.30 eV lower). Here k is in the reciprocal axes of the conventional cell. Valleys with a barrier of under 15 meV between them count as one.", "BoltzTraP2 interpolated the bands from 749 k-points that symmetry leaves distinct, and misses further points in and around the overlap by about 4 meV.", "If the real crystal has a gap, even HSE06 may leave it too narrow or closed, since the structure was relaxed without one, which can move the bonds that set it.", "The undoped values hang on the overlap, and the coefficient above all on the assumption that electrons and holes have the same relaxation time. At 300, 600 and 900 K the two sets disagree even in its sign, so the bands alone don't settle it.", "The highest power factor is sought among the dopings of 10¹⁷ to 10²¹ per cm³ that give the coefficient the carriers' own sign, and leave the Fermi level within 0.5 eV of the overlap. At 600 and 900 K it is still rising at one of those limits. At 300, 600 and 900 K its coefficient is under 100 μV/K in size, so the carriers' own conduction of heat would leave a poor thermoelectric."]}, "run_times": {"this_property": ["r²SCAN+SOC single point with band energies, 4 runs (6 atoms, 600 k-points): from 13 s (bands at 48 k-points) to 75 s (bands at 245 k-points) on 16 vCPUs, summing to 2.8 min.", "BoltzTraP2, band interpolation and Boltzmann transport (6 atoms, 22 bands, 749 irreducible k-points): 73 s on 4 vCPUs (AMD EPYC).", "BoltzTraP2, band interpolation and search for valleys (6 atoms, 22 bands, 749 irreducible k-points): 55 s on 4 vCPUs (AMD EPYC).", "Together these used 54 vCPU-minutes."]}}